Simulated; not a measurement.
{"formula": "Rb2Au2ZrSe4", "space_group": "C222", "property": "Bader charges", "method": {"name": "r²SCAN+rVV10, with Bader's analysis of the density", "program": "our DFT code", "known_error": "In our tests on over 100 crystals, our DFT code's and VASP's mean charges of an element differed by 0.01 e in the median, and by about 0.3 e at most, in perchlorates, where our DFT code's match a calculation with all the electrons."}, "notes": ["A Bader charge is not an oxidation state: in a salt it's usually smaller, and in an alloy it also counts how the atoms share the space.", "Our own script averages the atoms' charges, and gives any maximum of the density on a bond between two like atoms of a non-metal or metalloid to those atoms.", "The values leave out spin–orbit coupling.", "The remaining notes are on the crystal's structure and ground state.", "The gap in r²SCAN+rVV10 is typically 20 to 30% too narrow, by our tests."], "values": {"mean_charges_e": {"Rb": 0.81, "Au": -0.17, "Zr": 1.85, "Se": -0.79}, "mean_basin_volumes_Å3": {"Rb": 28.0, "Au": 26.6, "Zr": 14.4, "Se": 33.3}}, "structure": {"cell": {"a": 6.111, "b": 13.779, "c": 6.105}, "sites": [["Rb", "4k", 0.25, 0.25, 0.2643], ["Au", "2a", 0, 0, 0], ["Au", "2c", 0.5, 0, 0.5], ["Zr", "2b", 0, 0.5, 0], ["Se", "8l", 0.2394, 0.3895, 0.7617]], "relaxed_in": "r²SCAN+rVV10", "starting_structure": "a calculated one from the Open Quantum Materials Database"}, "ground_state": {"method": "r²SCAN+rVV10", "program": "our DFT code", "energy_above_hull_meV_per_atom": 46, "magnetic_order": "none"}, "run_times": {"this_property": ["Our DFT code, r²SCAN+rVV10 single point with Bader charges (9 atoms, 144 k-points): 59 s on 4 vCPUs (Intel Xeon)."]}}